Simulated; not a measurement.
{"formula": "YZr2F11", "space_group": "Ibam", "property": "refractive index and optical absorption", "method": {"name": "r²SCAN by independent particles, moved to HSE06's gap, without excitons, local fields, phonons or spin–orbit coupling", "program": "dft", "known_error": "In our tests on 54 crystals with direct gaps over 1.2 eV, it missed the refractive index measured below the gap by 3% on average, while Abbe numbers were about a quarter too high, and absorption near the edge was often only half the measured."}, "notes": ["The onsets rest on HSE06's gap, which is too narrow in such halides, and leave out excitons, which lower a real edge and so take back part of that error. In our tests on five, that gap lay from 1.5 eV under the measured edge of absorption to 0.3 above it.", "Coordinates of k are in the reciprocal axes of the conventional cell.", "The remaining notes are on the crystal's structure and ground state.", "The gap of a halide in r²SCAN is typically 25 to 35% too narrow, by our tests."], "values": {"refractive_index_at_long_wavelengths": 1.5, "electronic_permittivity": 2.26, "refractive_index_at_589_nm": 1.51, "refractive_index_at_589_nm_by_polarisation": {"along a": 1.52, "along b": 1.52, "along c": 1.5}, "birefringence_at_long_wavelengths": 0.021, "birefringence_at_589_nm": 0.022, "abbe_number": 79, "onset_of_direct_absorption_at_1_per_μm_eV": 8.48, "onset_above_band_gap_eV": 0.28, "onset_of_direct_absorption_at_10_per_μm_eV": 8.88, "direct_absorption_at_589_nm_per_μm": 0, "efficiency_of_an_ideal_solar_cell_0.5_μm_thick_by_direct_absorption_percent": 0.0}, "structure": {"cell": {"a": 7.747, "b": 9.923, "c": 10.594}, "sites": [["Y", "4a", 0, 0, 0.25], ["Zr", "8j", 0.1369, 0.3184, 0], ["F", "4d", 0.5, 0, 0], ["F", "8j", 0.1286, 0.7174, 0], ["F", "16k", 0.101, 0.1804, 0.14], ["F", "16k", 0.2286, 0.0752, 0.3671]], "relaxed_in": "r²SCAN", "starting_structure": "a calculated one from the Alexandria database"}, "ground_state": {"method": "r²SCAN", "program": "dft", "energy_above_hull_meV_per_atom": 9, "magnetic_order": "none"}, "notes_on_the_results": {"notes": ["Every transition is moved up by 1.56 eV, which makes the least direct gap 8.25 eV, as in HSE06. The band gap in HSE06 is 8.20 eV, and without phonons nothing is absorbed between the two.", "The transition across r²SCAN's least direct gap, at the zone-boundary point k = (0, 0, 1), is weak: its Kane energy 2|p|²/m is 0.07 eV, as a mean over polarisations (0.00 along a, 0.20 along b and 0.02 along c). That is summed over the 2 transitions within about 0.03 eV of the lowest. The first transition at that point whose mean Kane energy is 1 eV or more lies 1.10 eV higher.", "Some polarisation reaches 1 per μm at 8.32 eV, and at 8.58 eV all of them do, a spread of 0.25 eV. By axis, it is first reached at 8.58 eV along a, 8.32 eV along b and 8.48 eV along c.", "Up to 15 eV, the mean ε₂, smoothed by 0.1 eV, has peaks of 2.1 at 9.6 eV and 3.8 at 12.9 eV."]}, "run_times": {"this_property": ["HSE06 single point with band energies (28 atoms, 16 k-points, bands at 6 k-points): 30 s on 16 vCPUs (AMD EPYC).", "r²SCAN single point with independent-particle optics (28 atoms, 45 k-points, 240 bands, k·p interpolation between the k-points): 1.9 min on 4 vCPUs (AMD EPYC).", "r²SCAN single point with independent-particle optics (28 atoms, 45 k-points, 1 k-point for the optics, 94 empty bands): 29 s on 4 vCPUs (AMD EPYC).", "Together these used 18 vCPU-minutes."]}}